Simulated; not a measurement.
{"formula": "SrCuCrTe3", "space_group": "P2_1/m", "property": "magnetic ordering temperature, exchange couplings and magnons", "method": {"name": "r²SCAN+rVV10 fit to collinear orders' energies, with a classical Monte Carlo", "program": "The DFT code and UppASD 6.0.2", "known_error": "On insulators in our tests, it came within a quarter of the measured ordering temperature for 8 of 17, and was mostly too high."}, "notes": ["These values belong to the calculated collinear order, which may well not be the real one, and another order would have others.", "The couplings are from the energies of collinear orders, with the relaxed crystal held. 13 runs were made, in cells of up to 24 atoms. The k-meshes have 30 to 60 points.", "The Curie–Weiss temperature is much rougher than an ordering temperature, and can have the wrong sign where couplings compete.", "A coupling's neighbours are the number of such pairs that an atom of its first site has, on average.", "With the same couplings, quantum spins S would have mean-field and Curie–Weiss temperatures (S + 1)/S times as large as these classical ones.", "For Cr, Mn, Fe and Ni, r²SCAN's couplings are about 1.2 to 2.2 times too strong (judging by Alaei et al., arXiv:2504.15764). Classical spins order too low, which partly hides that in the temperature.", "The values leave out spin–orbit coupling.", "The remaining notes are on the crystal's structure and ground state.", "The ground state's band edges weren't searched for again with spin–orbit coupling, so its gap with that may be too wide. The ground state's two gaps alone don't show whether spin–orbit coupling has inverted the bands.", "r²SCAN+rVV10 can choose the wrong magnetic order, or give one to a crystal that really has none."], "caution": "Some of these results are doubtful; see the notes after them.", "values": {"neel_temperature_K": null, "mean_field_temperature_K": null, "curie_weiss_temperature_K": 290, "model_keeps_the_order": null, "magnon_bandwidth_meV": null, "mean_spins_with_what_they_induce_μB": {"Cr": 3.0}, "chief_couplings": [{"pair": "Cr–Cr", "distance_Å": 4.07, "neighbours": 2, "spins": "parallel", "J_meV": 17.5}, {"pair": "Cr–Cr", "distance_Å": 4.17, "neighbours": 2, "spins": "parallel", "J_meV": 20.9}, {"pair": "Cr–Cr", "distance_Å": 7.18, "neighbours": 2, "spins": "opposed", "J_meV": 0.21}, {"pair": "Cr–Cr", "distance_Å": 7.76, "neighbours": 2, "spins": "opposed", "J_meV": -1.1}]}, "structure": {"cell": {"a": 8.383, "b": 4.172, "c": 9.373, "beta": 103.9}, "sites": [["Sr", "2e", 0.1892, 0.25, 0.2595], ["Cu", "2e", 0.0667, 0.25, 0.5746], ["Cr", "2e", 0.6668, 0.25, 0.1537], ["Te", "2e", 0.1199, 0.25, 0.869], ["Te", "2e", 0.5535, 0.25, 0.8537], ["Te", "2e", 0.748, 0.25, 0.4582]], "relaxed_in": "r²SCAN+rVV10", "starting_structure": "a calculated one from the Open Quantum Materials Database"}, "ground_state": {"method": "r²SCAN+rVV10", "program": "dft", "energy_above_hull_meV_per_atom": 61, "magnetic_order": "antiferromagnetic"}, "notes_on_the_results": {"notes": ["They are fitted to E = −Σ J e·e over pairs of unit vectors, so a positive J favours parallel spins. There are 5 couplings, out to 7.9 Å, which take in those of longer bonds. Of the couplings, 1 is too small to tell from none, and taken as none. The fit has no separate term for one bond within that reach, at 7.17 Å, so its coupling is either missing or taken in by others. The fit misses the energies by 0.31 meV per spin, where those energies span 60 meV per spin.", "All of one atom's couplings add up to: Cr +78.6 meV. In such a sum each counts as positive where it favours this order. In the model, parallel spins lie 1.8 meV per spin above this order, with the structure held.", "Cooled in UppASD, the model ends in another collinear order, 0.42 meV per spin below this order. That gain is 1.1% of the cooled state's energy. In that state the Cr–Cr pairs at 7.18 Å that are opposed in this order have a mean cosine of +1.00. The gain is under twice what the fit misses its own energies by, so it doesn't show which state is really lower.", "In a classical Monte Carlo (UppASD) the cooled state orders at 100 K, against 307 K in mean field. Since that state isn't the collinear order that was calculated, neither of its temperatures is given as a value. In one direction its order has next to no stiffness, since its layers or chains are hardly coupled or since couplings cancel, and a lone layer or chain of such spins never quite orders. So the Monte Carlo's figure is only an estimate: the temperature at which the order spreads across the finite sample that was simulated, or across one of its layers. Whether and where the real crystal orders would depend on its anisotropy and on quantum fluctuations, which are left out.", "The remaining notes are on the crystal's structure and ground state.", "Calculated moments can open a gap as narrow as this crystal's in one that is really a metal, as r²SCAN's do in TaSe₂, though a real gap may also be wider."]}, "run_times": {"this_property": ["r²SCAN+rVV10 single point, 13 runs (spin-polarised): from 11 s (12 atoms, 60 k-points) to 33 s (24 atoms, 40 k-points) on 16 vCPUs (AMD EPYC), summing to 4.5 min.", "UppASD, classical Heisenberg Monte Carlo temperature scan with the model's ground state (4 spins and 16 couplings per cell, supercells of some thousands of spins): 33 s on 16 vCPUs (AMD EPYC).", "Together these used 82 vCPU-minutes."]}}